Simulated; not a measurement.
{"formula": "Tb3Au3Ga8", "space_group": "Immm", "property": "phonon-limited electrical resistivity", "method": {"name": "An attempt at harmonic phonons and their coupling to the electrons by linear response in r²SCAN, without spin–orbit coupling, and then at the Boltzmann equation, whose result our own script scales to the converged plasma energy", "program": "our DFT code"}, "notes": ["Our DFT code relaxed the crystal again in r²SCAN, where its volume is the same. Linear response gave its harmonic phonons and their coupling to the electrons, on a mesh that stands for a supercell 13 Å wide. The electrons' smearing of 0.4 eV, with which the phonons were calculated, can hide a weak charge-density wave. For the sums over the Fermi surface, the phonons and their coupling were interpolated onto a much denser mesh.", "The 4f moments of Tb, which would scatter the carriers too, are left out. Spin–orbit coupling is left out, which may matter with Au.", "The remaining notes are on the crystal's structure and ground state.", "Tb is calculated as trivalent, with its 4f electrons held in the core, so their moment and levels are left out. Its PAW file is pslibrary's, regenerated with an added f projector that was set by agreement with VASP.", "The ground state's values with spin–orbit coupling are our DFT code's without it, plus the changes that VASP finds in r²SCAN, since our DFT code can't add it with our PAW files that hold 4f electrons in the core."], "caution": "Some of these results are doubtful; see the notes after them.", "structure": {"cell": {"a": 4.299, "b": 9.574, "c": 12.704}, "sites": [["Tb", "2a", 0, 0, 0], ["Tb", "4i", 0, 0, 0.3076], ["Au", "2d", 0.5, 0, 0.5], ["Au", "4h", 0, 0.2093, 0.5], ["Ga", "8l", 0, 0.2797, 0.1409], ["Ga", "8l", 0, 0.3711, 0.3372]], "relaxed_in": "r²SCAN", "starting_structure": "a calculated one from the Materials Project"}, "values": {"resistivity_300K_microohm_cm": null}, "ground_state": {"method": "r²SCAN", "program": "our DFT code", "energy_above_hull_meV_per_atom": 39, "magnetic_order_without_4f_moments": "none"}, "notes_on_the_results": {"notes": ["No value is given. Its Fermi surface has features that are too fine for the mesh. No larger mesh was tried, by our limits on a calculation's memory and time.", "The run's numbers follow all the same. They may be far off.", "By the Boltzmann equation, phonons give a perfect crystal 46.3 μΩ cm at 300 K, as the inverse of its mean conductivity. It is 38.5 along a, 57.9 along b and 46.3 along c.", "Carriers, in r²SCAN: a plasma energy of 2.87 eV, 0.19 states per eV per atom at the Fermi level, and a root mean square speed of 0.55 × 10⁶ m/s. The plasma energy is a root mean square over directions. It is 3.18 along a, 2.57 along b and 2.83 along c. The density of states is averaged over much less than 0.1 eV, and a mean over that range differs from it.", "Scattering: λ = 0.28, and λ_tr = 0.30 with each collision counted by how much it turns the current. Half of λ_tr comes from phonons under 9.7 meV. The lifetime, by Drude's formula, is 12.8 fs.", "In μΩ cm, the resistivity is 1207 λ_tr over the square of the plasma energy in eV, times 0.98 for how fully 300 K excites the phonons, and times 1.09 for the rest: the current favours the states that scatter least, and the bands change within kT of the Fermi level. With only the temperature and the phonons' excitation changed, as in Ziman's formula, it rises by 0.347% per K at 300 K, and falls to 9.42 μΩ cm at 77 K, where that formula errs high. Half of the resistivity at 77 K comes from phonons under 7.9 meV.", "The mean free path, weighted by the current, is 8.83 nm. A square wire 8 nm wide along a, the best of three directions at right angles, would have 75.7 μΩ cm, if its walls scatter every electron diffusely. Wires in other directions may differ: in our two tests on cubic metals, they gave up to 7% more in NiAl, and about twice as much in ReO₃.", "By Drude's formula, the resistivity is scaled from the plasma energy on the Fermi surface's mesh to the converged one. The mean free path isn't scaled, and its change with the mesh isn't given. With an eighth of the points on the mesh for the Fermi surface, the resistivity comes out 1% lower, and changes by up to 2% along single directions, and the wire's differs by under 1%. The density of states on the mesh for the Fermi surface is 11% below the converged one, so λ is probably about as much too low. The figure that is given for the states at the Fermi level is the converged one, and not the mesh's. The phonons' own mesh wasn't refined. The phonons were calculated directly at none of the wavevectors that would double the primitive cell, so an instability there could be missed."], "on_the_method": {"known_error": "In our tests it gave 0.35 to 1.6 times the measured resistivities of 37 compounds, and typically 0.85 times, but no crystal in those tests has 4f moments. Those runs had passed the checks that this one failed."}}, "run_times": {"this_property": ["Our DFT code, r²SCAN single point (14 atoms, 40 k-points): 18 s on 4 vCPUs (Intel Xeon).", "Our DFT code, r²SCAN single point (14 atoms, 400 k-points): 14 s on 16 vCPUs (Intel Xeon).", "Our DFT code, r²SCAN relaxation (14 atoms, 135 k-points, 4 steps): 24 s on 16 vCPUs (Intel Xeon).", "Our DFT code, r²SCAN DFPT electron–phonon coupling with its ground state, Boltzmann resistivity and Eliashberg equations (14 atoms, 243 k-points, 9-point q-mesh, 4,608-point fine k- and q-mesh): 64 min on 60 vCPUs (Intel Xeon).", "Together these used 64 vCPU-hours."]}}